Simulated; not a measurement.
{"formula": "TiTaPd6", "space_group": "P4/mmm", "property": "altermagnetism and spin splitting", "method": {"name": "r²SCAN", "program": "dft", "known_error": "Its classing of a given order agreed with a second analysis for all 137 antiferromagnets in our tests, so it is as sure as the calculated order and structure."}, "notes": ["The values leave out spin–orbit coupling.", "The remaining notes are on the crystal's structure and ground state.", "r²SCAN can give a metal moments that are too large, or that the real one lacks, and can choose the wrong order."], "caution": "The crystal's structure or ground state is in some doubt; see the notes after the results.", "values": {"is_altermagnet": false, "largest_spin_moment_within_a_sphere_μB": 0.76}, "structure": {"cell": {"a": 5.551, "c": 3.912}, "sites": [["Ti", "1a", 0, 0, 0], ["Ta", "1c", 0.5, 0.5, 0], ["Pd", "2f", 0, 0.5, 0], ["Pd", "4k", 0.2514, 0.2514, 0.5]], "relaxed_in": "r²SCAN", "starting_structure": "a calculated one from the Alexandria database"}, "ground_state": {"method": "r²SCAN", "program": "dft", "energy_above_hull_meV_per_atom": 73, "magnetic_order": "antiferromagnetic", "kind_of_order_is_decided_in_this_method": false}, "notes_on_the_results": {"notes": ["In the calculated order, spins are parallel out to 3.91 Å, and opposed in all of the Ti–Ti pairs at 5.55 Å and in all at 6.79 Å. The real crystal's pattern can be another.", "It isn't an altermagnet, since a translation takes one spin's atoms to the other's, which makes the two spins' bands the same at every k-point. None of the orders that were searched is one.", "The remaining notes are on the crystal's structure and ground state.", "The magnetic order is undecided, since the lowest states are too close to rank with confidence."]}}